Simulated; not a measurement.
{"formula": "Ni2Cu7Zn3", "space_group": "I4/mmm", "property": "relaxed structure and formation energy", "method": {"name": "r²SCAN", "program": "dft", "known_error": "On alloys and other crystals with few anions or none in our tests, it missed measured formation enthalpies by 0.05 eV per atom and volumes by 1.5% on average. Its competing phases and elements may have used any of our builds. Put on one zero, their energies agreed within 0.13 meV per atom in nine of ten, but about one magnetic run in fifty ended in another state."}, "notes": ["A learned potential took the relaxation's first steps, and DFT finished it. No distortion of lower symmetry was looked for, except any that an order of spins or orbitals brings, so the crystal may be unstable against one.", "The hull is built from a list of measured and predicted phases of these elements, in the same method. Most of those were relaxed by a learned potential and then loosely by DFT, which in a few left the potential's cell as it was.", "In our tests the cohesive energies of 22 transition metals missed by 0.4 eV per atom on average, and a compound carries its elements' errors in proportion.", "The states at the Fermi level are averaged over about 0.1 eV.", "A label such as Cu1 counts that element's sites, in the structure's order.", "The formation energy is relative to ferromagnetic fcc Ni, fcc Cu and hcp Zn.", "Our list of phases has no other structure of this formula, so none was compared."], "values": {"formation_energy_eV_per_atom": -0.077, "energy_above_hull_meV_per_atom": 33, "cohesive_energy_eV_per_atom": 3.49, "band_gap_eV": 0.0, "states_at_fermi_level_per_eV_per_atom": 0.35, "unenhanced_sommerfeld_coefficient_mJ_per_K2_per_mol_of_atoms": 0.83, "density_g_per_cm3": 9.0, "volume_Å3_per_atom": 11.66, "magnetic_order": "none", "dimensions_of_bonding": 3, "is_polar": false, "nearest_neighbours_Å": {"Cu–Zn": 2.53, "Ni–Cu": 2.53}, "neighbours": {"Ni": "8 Cu (4 at 2.53 and 4 at 2.55 Å) and 4 Zn at 2.54 Å [cuboctahedron]", "Cu1": "4 Zn at 2.54 Å and 8 Cu at 2.56 Å [cuboctahedron]", "Cu2": "4 Zn at 2.53 Å, 4 Cu at 2.54 Å and 4 Ni at 2.55 Å [cuboctahedron]", "Cu3": "2 Ni at 2.53 Å, 6 Cu (4 at 2.54 and 2 at 2.56 Å) and 4 Zn (2 at 2.55 and 2 at 2.56 Å) [cuboctahedron]", "Zn1": "12 Cu (4 at 2.54 and 8 at 2.56 Å) [cuboctahedron]", "Zn2": "8 Cu (4 at 2.53 and 4 at 2.55 Å) and 4 Ni at 2.54 Å [cuboctahedron]"}, "shortest_distances_of_other_pairs_Å": {"Ni–Ni": 3.59, "Zn–Zn": 3.59}, "lowest_mixture_of_other_formulas": [{"formula": "Cu3Zn", "space_group": "Pm-3m", "share_of_atoms": 0.333, "formation_energy_eV_per_atom": -0.076, "structure_is_by_analogy": true}, {"formula": "NiZn", "space_group": "P4/mmm", "share_of_atoms": 0.333, "formation_energy_eV_per_atom": -0.254, "structure_is_from": "the Materials Project"}, {"formula": "Cu", "share_of_atoms": 0.333}], "energy_above_that_mixture_meV_per_atom": 33}, "structure": {"cell": {"a": 3.594, "c": 21.664}, "sites": [["Ni", "4e", 0, 0, 0.3333], ["Cu", "2a", 0, 0, 0], ["Cu", "4d", 0, 0.5, 0.25], ["Cu", "8g", 0, 0.5, 0.0843], ["Zn", "2b", 0, 0, 0.5], ["Zn", "4e", 0, 0, 0.1677]], "relaxed_in": "r²SCAN", "before_relaxation": {"source": "a calculated one from the Alexandria database", "space_group": "I4/mmm", "cell": {"a": 3.631, "c": 22.182}, "sites": [["Ni", "4e", 0, 0, 0.3335], ["Cu", "2a", 0, 0, 0], ["Cu", "4d", 0, 0.5, 0.25], ["Cu", "8g", 0, 0.5, 0.0843], ["Zn", "2b", 0, 0, 0.5], ["Zn", "4e", 0, 0, 0.1678]]}}, "notes_on_the_results": {"notes": ["No lower state came from starting with parallel or opposed spins."]}, "run_times": {"relaxation_and_ground_state": ["The learned potential PET-OMat, first guess at the structure, which DFT may not use (12 atoms): 8 s on 4 vCPUs (Intel Xeon).", "r²SCAN single point, 8 runs (12 atoms): from 9 s (256 k-points, light settings) to 34 s (256 k-points, spin-polarised, light settings) on 4 vCPUs, summing to 2.5 min.", "r²SCAN single point, 4 runs (24 atoms, spin-polarised, light settings): from 13 s (128 k-points) to 25 s (196 k-points) on 16 vCPUs (AMD EPYC), summing to 75 s.", "r²SCAN relaxation (12 atoms, 256 k-points, 6 steps): 11 s on 16 vCPUs (Intel Xeon).", "r²SCAN single point with band energies (12 atoms, 324 k-points, bands at 157 k-points): 9 s on 16 vCPUs (AMD EPYC).", "Together these used 36 vCPU-minutes."]}}